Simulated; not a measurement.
{"material": "amorphous SiO₂/largely crystalline HfO₂ with an oxide layer of 75% Sr and 25% Ba", "family": "dipole layers between amorphous silica and largely crystalline hafnia", "design": {"dopant": "Ba", "codopant": "Sr", "share": 75}, "added_cations_1e14_per_cm2": {"Ba": 1.81, "Sr": 5.44}, "method": "Learned potentials made this structure. NEP89 quenched the two films, and PET-MAD relaxed them, and then, with every mass set to 25 u, melted the middle of the stack at 5000 K, held it at 3200 K for 4.5 ps, cooled it to 1400 K in 9 ps and then to 100 K, and relaxed it. r²SCAN at 500 eV (PAW, Γ point, dipole correction) then relaxed it for up to 12 steps, towards 0.12 eV/Å. Atoms tagged 0 stayed where the potentials put them, and those tagged 2 moved as one body. The undoped stacks' and crystalline oxides' values were calculated beforehand in the DFT code, with the same PAW files. A threshold shift is the vacuum step of a blank, which is the same stack with a layer of HfO₂, less this stack's.", "check_against_measurements": "This method missed its check: for six elements, differences between mean shifts were 0.32 V off, where 0.25 was allowed and predicting no change gives 0.44. That supports a large change's direction, and not its size. The other quantities are unchecked. No measured shift was compared for Ba. Measured with Sr alone, in other stacks: the most negative of five caps of unknown dose (Kirsch et al., Applied Physics Letters, 2008), whose shifts were 0.25 to 0.6 V in size (Sivasubramani et al., VLSI Symposium 2007).", "limits": "There is no silicon channel, gate metal or fixed charge, and the layer was put at the interface by hand. The potentials have no explicit long-range electrostatics. PET-MAD's energies favour large dipoles more than r²SCAN's do, so it probably exaggerates differences between layers. The slab's free faces can set its gap. The melt's height is fixed by an assumed volume for each oxide, which the added thickness mostly repeats.", "note": "This is one small glass. Its step scatters from glass to glass by 0.6 to 1.2 V, depending on the layer, so only the mean of many is a prediction. A state's shares are as the DFT code divides it among the atoms, and another division would give other shares.", "zero_of_the_shifts": "The blank only adds HfO₂ to HfO₂, which should shift nothing, yet its vacuum step lies 0.26 ± 0.05 V from that of the stack with no layer, for an unknown cause. So the zero of these shifts is unsure by about that much, and those from the blank were mostly more negative than the measured ones.", "threshold_shift_of_all_cells_V": {"mean": -1.08, "standard_error": 0.088, "cells": 127, "mean_from_the_stack_with_no_layer": -0.823}, "r2SCAN": {"vacuum_step_hafnia_less_silica_eV": -0.649, "slab_gap_eV": 4.168, "highest_filled_state_shares": {"Si": 0.0, "O": 0.93, "Hf": 0.03, "Sr": 0.01, "Ba": 0.03}, "lowest_empty_state_shares": {"Si": 0.05, "O": 0.59, "Hf": 0.19, "Sr": 0.13, "Ba": 0.04}, "threshold_shift_V": -0.831, "largest_force_left_eV_per_angstrom": 0.21, "dopants": {"Ba": {"effective_coordination_number": 4.37, "oxygen_bond_angstrom": 2.643, "share_of_its_oxygens_on_Si": 0.3, "share_of_its_oxygens_on_Hf": 0.7}, "Sr": {"effective_coordination_number": 4.76, "oxygen_bond_angstrom": 2.5, "share_of_its_oxygens_on_Si": 0.31, "share_of_its_oxygens_on_Hf": 0.69}}, "Si_O_Si_bridges": 45, "oxygens_on_one_Si": 6, "O_O_bonds": 0}, "structure_from_the_learned_potentials": {"cell_angstrom": [10.5, 10.5, 29.0], "elements": "Si O Si O O O O O O Si O O Si O O O Si O O O Si O O O Si O O O O O Si O Si Si Si Si Si Si O O O O O Si Si O O O Si O O Si O Si Si O O Si O Si O O O O Si O O O O O Si O O Hf O O O O O O O O Hf Hf O Hf O O Hf O O O O O O O O O Hf Hf Hf Hf Hf Hf Hf O Hf O O O O O Hf Hf Hf Hf O O O Hf O O O Hf O O O Hf O O O O O Hf Hf O O O O Hf O Hf O O Sr Sr O Sr O O Sr Ba Sr O O O O Sr Ba O", "tags": "0010100110000100011111110000010100001110001101101101011001100100011011102112212211121121212121122212121112211112112122112222112222121221121212211111111111111111", "positions_angstrom": [[4.132, 8.754, 5.83], [2.688, 8.373, 5.128], [8.719, 0.304, 12.548], [7.721, 10.191, 6.191], [8.818, 0.423, 14.153], [3.812, 10.216, 6.438], [1.936, 1.716, 5.948], [4.171, 2.888, 10.167], [3.237, 8.773, 12.002], [5.612, 3.394, 6.542], [0.353, 2.418, 8.038], [10.269, 0.332, 6.544], [8.254, 7.881, 8.366], [9.485, 3.05, 10.18], [8.756, 3.938, 7.801], [3.432, 5.638, 8.248], [9.342, 2.672, 8.632], [2.008, 1.459, 10.673], [4.136, 6.276, 11.835], [6.712, 3.353, 10.586], [3.239, 7.333, 12.758], [5.481, 5.503, 9.895], [8.566, 3.733, 12.535], [1.441, 6.549, 9.979], [0.407, 1.832, 6.5], [3.043, 1.366, 8.218], [9.001, 9.326, 8.348], [4.945, 4.82, 6.119], [0.233, 7.231, 5.45], [10.104, 7.805, 11.55], [9.237, 6.753, 5.888], [1.678, 6.784, 12.682], [8.638, 3.799, 6.174], [2.546, 6.866, 8.873], [3.883, 5.871, 6.693], [1.753, 7.31, 5.976], [0.668, 6.622, 11.391], [7.182, 2.942, 12.095], [4.246, 0.167, 10.314], [9.83, 2.774, 5.673], [2.514, 5.866, 5.798], [5.71, 3.415, 8.146], [0.588, 2.914, 12.289], [1.034, 1.35, 12.005], [7.04, 8.724, 5.972], [6.069, 3.386, 13.151], [10.156, 0.539, 11.772], [8.46, 1.379, 8.154], [5.471, 3.844, 9.686], [7.608, 1.392, 12.028], [4.424, 7.41, 6.718], [8.434, 7.86, 11.515], [5.634, 8.903, 5.168], [4.86, 6.904, 10.496], [9.892, 3.733, 11.59], [9.16, 6.843, 7.511], [8.917, 5.226, 5.46], [3.372, 1.446, 9.794], [8.058, 7.489, 9.928], [3.354, 1.25, 6.649], [6.888, 8.104, 7.494], [10.371, 5.244, 11.488], [7.098, 3.296, 5.877], [4.581, 2.198, 6.138], [8.854, 0.055, 7.304], [1.904, 0.885, 13.238], [5.141, 10.413, 12.751], [1.863, 7.658, 7.595], [8.152, 9.398, 11.96], [3.759, 7.658, 9.565], [4.611, 9.574, 11.518], [8.114, 7.74, 5.225], [9.16, 1.502, 23.817], [6.712, 1.451, 18.455], [8.015, 4.794, 20.1], [6.351, 1.5, 23.868], [9.161, 5.005, 23.815], [7.989, 8.667, 20.174], [1.421, 3.251, 22.056], [3.916, 8.501, 23.818], [2.428, 6.861, 18.263], [4.04, 1.766, 15.29], [1.577, 8.801, 18.209], [10.455, 10.249, 23.444], [10.485, 1.472, 19.954], [4.043, 3.114, 19.791], [3.911, 1.507, 23.813], [5.279, 6.016, 18.644], [7.789, 1.502, 22.345], [5.59, 3.364, 18.474], [3.952, 6.75, 21.859], [2.809, 10.443, 18.168], [9.167, 8.503, 23.818], [8.242, 3.21, 18.002], [0.873, 2.36, 16.628], [3.908, 5.005, 23.819], [6.35, 5.0, 23.869], [3.946, 3.258, 21.859], [6.939, 5.042, 18.094], [5.205, 6.751, 23.444], [6.796, 8.525, 18.337], [2.54, 5.002, 22.343], [9.271, 3.151, 19.742], [1.447, 4.238, 17.01], [3.815, 6.803, 19.752], [6.671, 3.252, 22.055], [10.458, 6.751, 23.44], [6.504, 1.931, 16.477], [8.03, 10.261, 18.082], [7.989, 1.514, 20.139], [0.479, 3.905, 18.866], [9.197, 3.25, 21.861], [4.706, 3.173, 16.482], [1.403, 1.552, 18.557], [7.788, 5.002, 22.344], [4.209, 10.218, 19.696], [9.2, 10.25, 21.86], [1.102, 5.002, 23.866], [0.296, 0.002, 17.921], [9.365, 10.16, 19.635], [1.101, 1.5, 23.872], [6.358, 8.503, 23.87], [6.675, 10.25, 22.052], [5.201, 3.252, 23.442], [7.96, 6.748, 17.987], [2.72, 1.547, 20.22], [6.676, 6.753, 22.058], [5.208, 10.25, 23.443], [1.424, 10.252, 22.056], [3.951, 10.248, 21.861], [3.211, 4.56, 16.037], [9.201, 6.753, 21.858], [0.045, 5.088, 16.012], [2.544, 8.503, 22.344], [2.537, 1.502, 22.345], [3.087, 2.862, 18.001], [6.112, 4.769, 16.198], [1.427, 6.753, 22.05], [5.53, 10.338, 18.117], [10.451, 3.25, 23.445], [0.105, 8.584, 19.512], [7.793, 8.502, 22.346], [1.108, 8.5, 23.867], [5.209, 8.402, 19.654], [1.979, 0.375, 15.507], [4.098, 6.82, 16.426], [3.094, 4.927, 20.23], [6.105, 5.783, 13.771], [5.6, 8.29, 11.018], [6.129, 8.166, 16.51], [9.795, 6.461, 19.587], [6.199, 10.267, 15.106], [4.034, 2.068, 12.939], [2.759, 8.622, 20.173], [3.962, 7.287, 14.154], [7.848, 6.879, 12.626], [1.437, 8.522, 16.244], [8.911, 2.581, 15.687], [10.225, 7.267, 14.903], [5.273, 1.451, 20.018]]}, "structure_after_r2SCAN": {"cell_angstrom": [10.5, 10.5, 29.0], "elements": "Si O Si O O O O O O Si O O Si O O O Si O O O Si O O O Si O O O O O Si O Si Si Si Si Si Si O O O O O Si Si O O O Si O O Si O Si Si O O Si O Si O O O O Si O O O O O Si O O Hf O O O O O O O O Hf Hf O Hf O O Hf O O O O O O O O O Hf Hf Hf Hf Hf Hf Hf O Hf O O O O O Hf Hf Hf Hf O O O Hf O O O Hf O O O Hf O O O O O Hf Hf O O O O Hf O Hf O O Sr Sr O Sr O O Sr Ba Sr O O O O Sr Ba O", "tags": "0010100110000100011111110000010100001110001101101101011001100100011011102112212211121121212121122212121112211112112122112222112222121221121212211111111111111111", "positions_angstrom": [[4.132, 8.754, 5.83], [2.688, 8.373, 5.128], [8.847, 0.139, 12.269], [7.721, 10.191, 6.191], [8.988, 0.09, 13.857], [3.812, 10.216, 6.438], [1.936, 1.716, 5.948], [4.209, 2.882, 10.168], [3.35, 8.861, 11.939], [5.612, 3.394, 6.542], [0.353, 2.418, 8.038], [10.269, 0.332, 6.544], [8.254, 7.881, 8.366], [9.538, 3.105, 10.163], [8.756, 3.938, 7.801], [3.432, 5.638, 8.248], [9.342, 2.672, 8.632], [2.1, 1.513, 10.722], [4.32, 6.385, 11.999], [6.779, 3.304, 10.493], [3.331, 7.471, 12.785], [5.462, 5.47, 9.951], [8.494, 3.792, 12.471], [1.453, 6.435, 9.952], [0.407, 1.832, 6.5], [3.043, 1.366, 8.218], [9.001, 9.326, 8.348], [4.945, 4.82, 6.119], [0.233, 7.231, 5.45], [10.166, 7.699, 11.429], [9.237, 6.753, 5.888], [1.812, 6.846, 12.639], [8.638, 3.799, 6.174], [2.546, 6.866, 8.873], [3.883, 5.871, 6.693], [1.753, 7.31, 5.976], [0.774, 6.55, 11.411], [7.219, 2.817, 11.985], [4.28, 0.133, 10.138], [9.83, 2.774, 5.673], [2.514, 5.866, 5.798], [5.71, 3.415, 8.146], [0.399, 2.672, 12.38], [1.038, 1.202, 11.95], [7.04, 8.724, 5.972], [6.052, 3.15, 13.015], [10.274, 0.329, 11.467], [8.46, 1.379, 8.154], [5.494, 3.826, 9.686], [7.85, 1.359, 11.842], [4.424, 7.41, 6.718], [8.516, 7.772, 11.412], [5.634, 8.903, 5.168], [4.899, 6.898, 10.541], [9.896, 3.686, 11.629], [9.16, 6.843, 7.511], [8.917, 5.226, 5.46], [3.416, 1.458, 9.777], [8.076, 7.346, 9.871], [3.354, 1.25, 6.649], [6.888, 8.104, 7.494], [10.583, 5.128, 11.688], [7.098, 3.296, 5.877], [4.581, 2.198, 6.138], [8.854, 0.055, 7.304], [1.856, 0.695, 13.197], [5.316, 10.504, 12.511], [1.863, 7.658, 7.595], [8.158, 9.33, 11.627], [3.738, 7.605, 9.636], [4.719, 9.613, 11.36], [8.114, 7.74, 5.225], [9.632, 0.755, 23.404], [7.17, 0.709, 18.028], [8.487, 4.078, 19.69], [6.823, 0.752, 23.454], [9.633, 4.257, 23.402], [8.407, 7.926, 19.718], [1.893, 2.503, 21.643], [4.388, 7.753, 23.405], [2.914, 6.127, 17.879], [4.357, 1.045, 15.092], [1.964, 8.048, 17.901], [10.927, 9.502, 23.031], [10.954, 0.768, 19.548], [4.5, 2.38, 19.394], [4.383, 0.76, 23.4], [5.813, 5.385, 18.232], [8.26, 0.754, 21.931], [6.052, 2.696, 18.124], [4.424, 6.002, 21.446], [3.243, 9.664, 17.72], [9.639, 7.755, 23.405], [8.675, 2.447, 17.615], [1.347, 1.6, 16.266], [4.38, 4.257, 23.406], [6.822, 4.253, 23.456], [4.418, 2.51, 21.445], [7.432, 4.327, 17.72], [5.677, 6.004, 23.031], [7.244, 7.782, 17.889], [3.012, 4.255, 21.929], [9.728, 2.412, 19.334], [1.869, 3.486, 16.584], [4.307, 6.072, 19.358], [7.143, 2.504, 21.642], [10.93, 6.004, 23.027], [6.87, 1.254, 16.105], [8.478, 9.51, 17.639], [8.451, 0.758, 19.722], [0.902, 3.235, 18.451], [9.669, 2.502, 21.448], [5.154, 2.487, 16.143], [1.867, 0.801, 18.144], [8.26, 4.254, 21.931], [4.658, 9.477, 19.258], [9.672, 9.502, 21.447], [1.573, 4.254, 23.452], [0.716, -0.745, 17.599], [9.792, 9.44, 19.234], [1.573, 0.753, 23.458], [6.829, 7.755, 23.457], [7.146, 9.503, 21.639], [5.672, 2.504, 23.029], [8.553, 6.001, 17.482], [3.196, 0.791, 19.79], [7.148, 6.005, 21.644], [5.68, 9.502, 23.029], [1.896, 9.504, 21.643], [4.423, 9.5, 21.448], [3.638, 3.868, 15.529], [9.673, 6.005, 21.445], [0.355, 4.21, 15.644], [3.015, 7.755, 21.931], [3.009, 0.754, 21.932], [3.529, 2.225, 17.612], [6.593, 4.093, 15.86], [1.899, 6.006, 21.637], [5.985, 9.558, 17.654], [10.923, 2.502, 23.031], [0.543, 7.853, 19.235], [8.265, 7.754, 21.932], [1.58, 7.752, 23.454], [5.662, 7.691, 19.227], [2.429, -0.585, 15.071], [4.454, 6.148, 16.047], [3.588, 4.196, 19.819], [6.552, 5.445, 13.727], [5.675, 8.307, 10.882], [6.66, 7.328, 15.998], [10.318, 5.688, 19.209], [6.425, 9.676, 14.706], [3.938, 2.008, 12.988], [3.226, 7.876, 19.778], [3.905, 7.691, 14.244], [7.96, 6.871, 12.597], [1.509, 7.644, 16.034], [9.451, 2.033, 15.292], [9.971, 6.554, 15.167], [5.732, 0.693, 19.549]]}, "run_times": ["melt and quench of 2 cells with the learned potential PET-MAD, 64 runs (160 atoms): 2,636 to 7,212 s each on 4 vCPUs (AMD EPYC, Intel Xeon).", "r²SCAN relaxation, 127 runs (160 atoms): 93 to 1,221 s each on 16 vCPUs (AMD EPYC, Intel Xeon).", "HSE06 single point, 4 runs (160 atoms): 686 to 1,504 s each on 16 vCPUs (AMD EPYC, Intel Xeon)."]}